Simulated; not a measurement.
{"formula": "Ba2PtSn3", "space_group": "Fmmm", "property": "relaxed structure and formation energy", "method": {"name": "r²SCAN", "program": "dft", "known_error": "On alloys and other crystals with few anions or none in our tests, it missed measured formation enthalpies by 0.05 eV per atom and volumes by 1.5% on average. Its competing phases and elements may have used any of our builds. Put on one zero, their energies agreed within 0.13 meV per atom in nine of ten, but about one magnetic run in fifty ended in another state."}, "notes": ["A learned potential took the relaxation's first steps, and DFT finished it. No distortion of lower symmetry was looked for, except any that an order of spins or orbitals brings, so the crystal may be unstable against one.", "The values with spin–orbit coupling rest on a further run, with no atom moved. All the others leave it out.", "The hull is built from a list of measured and predicted phases of these elements, in the same method. Most of those were relaxed by a learned potential and then loosely by DFT, which in a few left the potential's cell as it was.", "In our tests the cohesive energies of 22 transition metals missed by 0.4 eV per atom on average, and a compound carries its elements' errors in proportion.", "The states at the Fermi level are averaged over about 0.1 eV.", "A label such as Ba1 counts that element's sites, in the structure's order.", "The formation energy is relative to bcc Ba, fcc Pt and grey Sn.", "r²SCAN puts grey tin, the reference for Sn, about 0.1 eV per atom too far below white tin, the metal (against the real difference in Mehl et al., arXiv:2010.07168). So a metal's formation energy can be about 0.1 eV too high for each Sn atom, as our fit to measured intermetallics also finds, with a wide scatter. That changes its energy above the hull only where elemental Sn is a competing phase."], "structure": {"cell": {"a": 9.491, "b": 10.184, "c": 16.447}, "sites": [["Ba", "8f", 0.25, 0.25, 0.25], ["Ba", "8h", 0, 0.2475, 0], ["Pt", "8i", 0, 0, 0.1668], ["Sn", "8i", 0, 0, 0.3256], ["Sn", "16n", 0.239, 0, 0.0873]], "relaxed_in": "r²SCAN", "before_relaxation": {"source": "a guess, made by putting other elements into a known structure and scaling its cell", "space_group": "Fmmm", "cell": {"a": 9.597, "b": 10.102, "c": 16.625}, "sites": [["Ba", "8f", 0.25, 0.25, 0.25], ["Ba", "8h", 0, 0.2495, 0], ["Pt", "8i", 0, 0, 0.1672], ["Sn", "8i", 0, 0, 0.3271], ["Sn", "16n", 0.2401, 0, 0.0866]]}}, "values": {"formation_energy_eV_per_atom": -0.801, "energy_above_hull_meV_per_atom": 28, "cohesive_energy_eV_per_atom": 4.06, "band_gap_eV": 0.0, "states_at_fermi_level_per_eV_per_atom": 0.49, "unenhanced_sommerfeld_coefficient_mJ_per_K2_per_mol_of_atoms": 1.15, "density_g_per_cm3": 6.9, "volume_Å3_per_atom": 33.12, "magnetic_order": "none", "formation_energy_with_spin_orbit_eV_per_atom": -0.792, "band_gap_with_spin_orbit_eV": 0.0, "states_at_fermi_level_with_spin_orbit_per_eV_per_atom": 0.48, "dimensions_of_bonding": 3, "is_polar": false, "nearest_neighbours_Å": {"Pt–Sn": 2.61, "Ba–Sn": 3.68}, "neighbours": {"Ba1": "8 Sn at 3.70 Å and 4 Pt at 3.74 Å", "Ba2": "10 Sn (4 at 3.68 and 6 at 3.85 Å) and 2 Pt at 3.73 Å", "Pt": "3 Sn (1 at 2.61 and 2 at 2.62 Å) and 6 Ba (2 at 3.73 and 4 at 3.74 Å)", "Sn1": "1 Pt at 2.61 Å, 2 Sn at 2.86 Å and 6 Ba (4 at 3.70 and 2 at 3.85 Å)", "Sn2": "1 Pt at 2.62 Å, 2 Sn at 2.86 and 2.87 Å and 6 Ba (2 at 3.68, 2 at 3.70 and 2 at 3.85 Å)"}, "lowest_mixture_of_other_formulas": [{"formula": "BaSn2", "space_group": "P-3m1", "share_of_atoms": 0.5, "formation_energy_eV_per_atom": -0.696, "structure_is_from": "the Materials Project"}, {"formula": "BaPtSn", "space_group": "P2_13", "share_of_atoms": 0.5, "formation_energy_eV_per_atom": -0.963, "structure_is_by_analogy": true}], "energy_above_that_mixture_meV_per_atom": 28}, "notes_on_the_results": {"notes": ["Another structure of this formula, one from Alexandria in space group Pmm2, lies 6 meV per atom above the crystal.", "No moments survive from a start with parallel spins."]}, "run_times": {"relaxation_and_ground_state": ["The learned potential PET-MAD, first guess at the structure, which DFT may not use (12 atoms): 16 s on 4 vCPUs (AMD EPYC).", "r²SCAN single point, 3 runs (12 atoms): from 18 s (75 k-points, light settings) to 36 s (75 k-points, spin-polarised, light settings) on 4 vCPUs (Intel Xeon), summing to 83 s.", "r²SCAN single point (12 atoms, 243 k-points): 20 s on 16 vCPUs (Intel Xeon).", "r²SCAN relaxation, 2 runs (12 atoms, 5 steps): 17 s (128 k-points) and 20 s (243 k-points) on 16 vCPUs (Intel Xeon).", "r²SCAN single point with band energies (12 atoms, 128 k-points, bands at 102 k-points): 21 s on 16 vCPUs (Intel Xeon).", "r²SCAN single point with density of states (12 atoms, 45 k-points, 360-point k-mesh for the density of states): 16 s on 16 vCPUs (Intel Xeon).", "r²SCAN+SOC single point with density of states (12 atoms, 45 k-points, 360-point k-mesh for the density of states): 51 s on 16 vCPUs (Intel Xeon).", "Together these used 45 vCPU-minutes."]}}